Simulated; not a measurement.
{"material": "amorphous La₂Hf₂O₇", "defect": "N in place of O", "method": "These results are calculated by density functional theory, in the hybrid HSE06 unless a key names another functional. The film is modelled by 6 periodic cells, with no surface, which were chosen from 8 for a low energy and a wide gap. First the learned potential PET-MAD-S 1.6 quenched them from the melt at about 80 K/ps, with springs to keep hot anions from pairing. r²SCAN then aged each by keeping whichever of over 100 local disturbances lowered it, and r²SCAN+rVV10 relaxed it to zero stress. Plain r²SCAN then relaxed its atoms once more. Each site is a random O atom of a cell. The film only relaxes about the defect, and isn't melted or annealed with it, so an impurity that was there during growth may be bonded otherwise. Our plane-wave PAW DFT code relaxed each charge at fixed volume and spin, first in r²SCAN (500 eV) from distorted starts and from the neighbouring charges' structures, and then in HSE06 (450 eV) from the best of those, at Γ. Spin–orbit coupling and zero-point motion are left out. Charged cells have Kumagai and Oba's correction, and vertical levels that of Gake et al., both in our own code, with the film's dielectric constants from perturbation theory in r²SCAN, at Γ in one to three of its cells.", "known_error": "In our tests, mostly on vacancies, H and main-group guests in oxides and nitrides, a site's thermodynamic level in HSE06 moved by 0.05 eV in VASP at the same structures (root mean square), by 0.2 in a cell four times as large, and by 0.2 with 60% more starts, which moved a mean of six sites by 0.1. Most hardly moved, and a few by 1 eV or more. Those starts moved HSE06's vertical levels by 0.4 eV, and formation energies in both HSE06 and r²SCAN by 0.2, apart from two sites in Si₃N₄. Where we compared them, HSE06's gaps of such cells lay from about 1.5 eV under measured ones (SiO₂ and AlN) to about 1 over (Nb₂O₅), so whether a level near an edge is in a real film's gap isn't settled.", "check_against_measurements": "In HSE06, eleven vertical levels in amorphous oxides were 0.9 eV from measured absorption, photoemission and detrapping energies (root mean square), which misses our bar of 0.6, though an absorption also has the attraction that these leave out. The error in a change was 1.2 eV, against 2.1 for predicting none. HSE06's thermodynamic levels in two silicate glasses failed against redox potentials in melts: under 80% of pairs were in order, and changes were worse than predicting none. A melt compensates each charge and these cells don't, and the errors follow the defect's charge, by about 1 eV for each unit.", "definitions": "A level is the Fermi level at which two relaxed charges are equal in energy, whatever barrier lies between them. A vertical level keeps the atoms of its first charge, and has no attraction between electron and hole. Each method's edges are its own highest filled and lowest empty levels of the same cell with nothing added. They can be tail states, and they and the film's own traps can lie on the miscoordinated atoms that a fast quench leaves. U is the level at which a charge gains an electron less that at which it loses one. It is given only at sites where every carrier is on or beside the defect, so its mean needn't be the difference of the mean levels. A carrier counts as spread if under about half of it lies in a sphere of 15 atoms' volume. So small a cell can't hold a shallow, hydrogen-like state. A state with no unpaired electron is spin-restricted. Each method has its own state of each charge, which is the lowest that it found, except that one with a spread carrier has to be 0.7 eV lower to count, and one with a carrier trapped elsewhere 0.5 eV. Charges that weren't tried can be lower, as the film itself can trap further carriers. A bond is any contact within 0.45 Å of the covalent radii's sum that no third atom bridges at over 80°. Formation energies have the Fermi level at the method's own valence edge, and exchange atoms with N₂ molecules and O₂ molecules. They leave out what the glass itself gained, where undoing the defect shows a gain. An atom's spin or share is that in its Voronoi cell.", "charges_tried": ["+1", "0", "−1"], "site": "2 of 6", "place_angstrom": [2.64, 7.91, 2.95], "bonds_of_the_O_that_was_there_in_r2scan": "Hf at 2.06, Hf at 2.07, La at 2.42 Å", "the_host_cells_atoms_by_number_of_bonds_in_r2scan": {"Hf": {"5": 1, "6": 17, "7": 2}, "La": {"6": 1, "7": 10, "8": 9}, "O": {"3": 13, "4": 55, "5": 2}}, "structure_before_relaxing_made_from_the_r2scan_host": {"lattice_angstrom": [[11.857, -0.414, -0.099], [-0.416, 11.596, -0.217], [-0.102, -0.222, 11.508]], "positions_angstrom": {"Hf1": [1.47, 8.93, 4.31], "Hf2": [7.55, 11.41, 9.26], "Hf3": [2.29, 0.39, 5.08], "Hf4": [8.25, 9.56, 6.83], "Hf5": [4.91, 8.23, 5.99], "Hf6": [11.11, 3.63, 7.07], "Hf7": [2.68, 2.45, 7.59], "Hf8": [8.72, 3.78, 10.34], "Hf9": [5.84, 8.78, 2.05], "Hf10": [3.91, 6.33, 3.32], "Hf11": [2.47, 0.66, 10.66], "Hf12": [2.04, 5.89, 6.21], "Hf13": [1.35, 3.38, 4.1], "Hf14": [3.97, 5.89, 11.33], "Hf15": [1.48, 6.65, 9.42], "Hf16": [10.89, 9.5, 9.53], "Hf17": [10.26, 7.0, 11.41], "Hf18": [7.69, -0.51, 4.3], "Hf19": [4.22, 3.43, 1.7], "Hf20": [9.77, 8.72, 3.21], "La21": [5.21, -0.06, 6.84], "La22": [10.74, 7.18, 7.08], "La23": [10.96, 1.38, 10.07], "La24": [7.7, 6.03, 5.31], "La25": [7.95, 2.4, 7.23], "La26": [4.32, 0.1, 2.28], "La27": [1.73, 8.95, 0.97], "La28": [7.31, 5.66, 1.47], "La29": [10.96, 5.64, 3.89], "La30": [11.07, 0.12, 6.3], "La31": [4.85, 9.31, 10.22], "La32": [5.19, 2.8, 4.82], "La33": [0.51, 0.69, 2.02], "La34": [8.5, 10.74, 0.86], "La35": [9.25, 2.46, 13.62], "La36": [2.11, 9.68, 7.72], "La37": [7.42, 7.18, 9.24], "La38": [0.96, 4.46, 0.63], "La39": [5.74, 2.06, 10.44], "La40": [5.1, 4.9, 7.87], "O41": [9.47, 7.31, 1.72], "O42": [0.18, 6.56, 11.34], "O43": [2.83, 4.45, 7.37], "O44": [2.36, 5.15, 4.14], "O45": [7.68, 3.36, 12.08], "O46": [3.18, 9.29, 5.47], "O47": [6.01, 6.85, 7.01], "O48": [8.44, 7.58, 7.09], "O49": [0.46, 4.56, 5.57], "O50": [6.06, 12.42, 8.31], "O51": [9.37, 10.76, 10.06], "O52": [0.77, 7.41, 5.57], "O53": [10.29, 9.56, 7.52], "O54": [0.75, -0.14, 9.64], "O55": [4.74, 2.51, 7.17], "O56": [2.75, 0.4, 7.08], "O57": [2.85, 7.63, 10.77], "O58": [10.05, 2.2, 6.11], "O59": [8.96, -0.02, 7.62], "O60": [8.43, 0.64, 2.88], "O61": [0.64, 10.4, 5.58], "O62": [9.88, 5.11, 6.14], "O63": [6.47, 9.71, 5.75], "O64": [8.68, 4.9, 3.2], "O65": [0.57, 1.38, 4.38], "O66": [9.73, 7.69, 9.58], "O67": [5.12, 4.34, 0.11], "O68": [0.5, 8.48, 9.04], "O69": [8.51, 1.71, 10.03], "O70": [-0.65, 9.48, 0.07], "O71": [7.18, 9.48, 8.64], "O72": [-0.2, 3.97, 2.82], "O73": [-0.09, 8.36, 3.09], "O74": [9.03, 10.28, 4.98], "O75": [2.38, 5.06, 10.33], "O76": [3.85, 6.52, 5.47], "O77": [6.32, 11.29, 10.86], "O78": [8.59, 5.75, 10.93], "O79": [9.68, 7.43, 4.75], "O80": [12.14, 5.31, 7.94], "O81": [10.36, 10.38, 2.35], "O82": [3.57, -0.82, 9.81], "O83": [5.65, 10.54, 3.06], "O84": [0.52, 2.46, 7.78], "O85": [4.5, 9.31, 7.7], "O86": [6.87, 8.73, 0.28], "O87": [2.62, 2.49, 5.44], "O88": [9.87, 3.48, 8.65], "O89": [2.58, 7.15, 7.83], "O90": [4.27, 9.59, 1.01], "O91": [10.33, 0.79, 12.39], "O92": [1.82, 11.26, 0.56], "O93": [6.94, 0.99, 5.46], "O94": [1.8, 10.71, 3.19], "O95": [10.45, 3.43, 11.41], "O96": [7.0, 3.92, 9.13], "O97": [7.82, 9.27, 2.79], "O98": [5.08, 6.91, 1.48], "O99": [4.06, 1.74, 0.41], "O100": [5.15, 4.68, 3.15], "O101": [6.73, 4.14, 6.11], "O102": [5.57, 7.63, 3.92], "O103": [2.45, 2.71, 2.51], "O104": [5.44, 2.16, 2.59], "O105": [3.31, 2.07, 9.43], "O106": [3.05, 5.3, 1.53], "O107": [5.27, 6.45, 9.89], "O108": [12.99, 1.82, -0.18], "O109": [3.8, 12.15, 4.46], "N110": [2.64, 7.91, 2.95]}}, "gap_in_hse06_ev": 5.18, "gap_in_r2scan_ev": 4.05, "levels": [{"charges": "+1/0", "above_valence_edge_in_hse06_ev": 2.16, "below_conduction_edge_in_hse06_ev": 3.03, "above_valence_edge_in_r2scan_ev": 1.25}, {"charges": "0/−1", "above_valence_edge_in_hse06_ev": 2.09, "below_conduction_edge_in_hse06_ev": 3.09, "above_valence_edge_in_r2scan_ev": 1.3}, {"charges": "+1/−1", "above_valence_edge_in_hse06_ev": 2.13, "below_conduction_edge_in_hse06_ev": 3.06, "above_valence_edge_in_r2scan_ev": 1.27}], "vertical_levels": [{"from_charge": "0", "to_charge": "+1", "above_valence_edge_in_hse06_ev": 0.05, "below_conduction_edge_in_hse06_ev": 5.14}, {"from_charge": "0", "to_charge": "−1", "above_valence_edge_in_hse06_ev": 3.31, "below_conduction_edge_in_hse06_ev": 1.88}, {"from_charge": "−1", "to_charge": "0", "above_valence_edge_in_hse06_ev": 0.88, "below_conduction_edge_in_hse06_ev": 4.3}], "u_by_charge_in_hse06_ev": {"0": -0.06}, "states_in_hse06": [{"charge": "+1", "unpaired_electrons": 0, "carriers": "on or beside the defect", "lowest_of_the_charges_tried_at_fermi_levels": "below 2.13 eV", "formation_energy_in_hse06_ev": 3.24, "formation_energy_in_r2scan_ev": 4.1, "correction_included_in_hse06_ev": 0.06, "bonds_of_the_added_N": "O at 1.50, Hf at 2.10, Hf at 2.17, La at 2.42 Å", "new_bonds_between_anions": ["O73–N110 at 1.50 Å"], "other_minima": [{"uncorrected_energy_over_this_in_hse06_ev": 1.01, "unpaired_electrons": 2}], "unpaired_electrons_tried_in_either_method": [0, 2], "starts": {"HSE06": 2, "r²SCAN": 14}, "largest_force_ev_per_angstrom": 0.029, "relaxed_positions_of_atoms_that_moved_over_0.15_angstrom": {"Hf20": [9.56, 8.82, 3.3], "La24": [7.82, 5.93, 5.36], "La27": [1.8, 9.01, 0.82], "La28": [7.14, 5.45, 1.5], "O41": [9.93, 7.31, 1.92], "O42": [0.15, 6.5, 11.19], "O73": [0.92, 7.72, 2.73], "O79": [9.92, 7.5, 4.74], "O81": [10.46, 10.23, 2.37], "O102": [5.38, 7.75, 3.86], "N110": [2.41, 7.83, 2.85]}}, {"charge": "0", "unpaired_electrons": 1, "carriers": "on or beside the defect", "formation_energy_in_hse06_ev": 5.4, "formation_energy_in_r2scan_ev": 5.35, "bonds_of_the_added_N": "Hf at 2.14, Hf at 2.15, La at 2.44 Å", "atoms_with_most_spin": [{"atom": "N110", "spin": 0.87}], "unpaired_electrons_tried_in_either_method": [1], "starts": {"HSE06": 1, "r²SCAN": 15}, "largest_force_ev_per_angstrom": 0.023}, {"charge": "−1", "unpaired_electrons": 0, "lowest_of_the_charges_tried_at_fermi_levels": "above 2.13 eV", "formation_energy_in_hse06_ev": 7.49, "formation_energy_in_r2scan_ev": 6.65, "correction_included_in_hse06_ev": 0.09, "bonds_of_the_added_N": "Hf at 2.01, Hf at 2.03, La at 2.34 Å", "unpaired_electrons_tried_in_either_method": [0], "starts": {"HSE06": 1, "r²SCAN": 7}, "largest_force_ev_per_angstrom": 0.042}]}